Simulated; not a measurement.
{"formula": "CeIn3", "space_group": "Pm-3m", "property": "relaxed structure and ground state", "method": {"name": "rVV10", "program": "VASP 6.6.1", "in_general": "The crystal is relaxed with density functional theory in VASP, a plane-wave PAW code, using rVV10, a nonlocal van der Waals functional, with spin. DFT starts from a learned potential's guess (PET-MAD or PET-OMat) where that lies near the starting structure, and from the starting structure too where the guess goes far. A few collinear magnetic orders are tried wherever a moment survives, and the relaxation keeps the starting symmetry unless such an order lowers it. All this is at 0 K, for perfectly ordered crystals, without zero-point energy, spin–orbit coupling or a Hubbard U. VASP gives the energies, forces and stresses, and our own optimiser moves the atoms and the cell, with the stress corrected for the finite cutoff.", "caveats": ["A partly filled f shell can have several states, which VASP didn't search, so this one may not be the lowest. We haven't tested this functional against measurements on such crystals."]}, "notes": ["Ce's 4f electrons are in the valence. Functionals often place such levels poorly, and we haven't tested rVV10 on them.", "A partly filled f shell can have several states, which VASP didn't search, so this one may not be the lowest. We haven't tested this functional against measurements on such crystals."], "structure": {"cell": {"a": 4.75}, "sites": [["Ce", "1a", 0, 0, 0], ["In", "3c", 0, 0.5, 0.5]], "relaxed_in": "rVV10", "starting_structure": "a measured one from the Crystallography Open Database", "before_relaxation": {"space_group": "Pm-3m", "cell": {"a": 4.691}, "sites": [["Ce", "1a", 0, 0, 0], ["In", "3c", 0, 0.5, 0.5]]}}, "values": {"volume_Å3_per_atom": 26.79, "density_g_per_cm3": 7.51, "formation_energy_eV_per_atom": -0.409, "band_gap_eV": 0.0, "magnetic_order": "antiferromagnetic", "net_spin_moment_μB_per_formula_unit": 0.0, "largest_atomic_spin_moment_μB": 0.82}, "measured": ["Measured at an unlisted temperature: a = 4.691 Å (Moshopoulou et al., Acta Crystallographica B, 2006; COD 2100455). The relaxed volume is 3.8% larger."], "notes_on_the_results": {"notes": ["Relaxed CeIn₃: space group Pm-3m, 4 atoms in the primitive cell, 26.79 Å³ per atom, 7.51 g/cm³", "Neighbours: Ce has 12 In at 3.36 Å [cuboctahedron]. In has 4 Ce at 3.36 Å and 8 In at 3.36 Å [cuboctahedron].", "Formation energy: −0.409 eV per atom, from fcc Ce (space group Fm-3m) and fcc In (space group Fm-3m, not its usual form).", "Magnetism: antiferromagnetic, with no net moment. Spins are opposed in 1/3 of the Ce–Ce pairs at 4.75 Å and in 2/3 at 6.72 Å. The spins form alternating (100) layers, 4.7 Å apart. The moments within atomic spheres, whose radii are about 0.4 of each atom's shortest bond and so grow with it, are Ce ±0.82 μB.", "This is the lowest state found from six collinear starts. On the structure relaxed from parallel spins, rougher runs with fewer k-points give the states these energies in meV per Ce, by the share of Ce–Ce pairs that are opposed: parallel, 0; this order (1/3 at 4.75 Å), +2.2; 2/3 at 4.75 Å, +2.2; 5/6 at 4.75 Å, +6.0; all at 4.75 Å, +12.9. With the full k-points, and relaxed only where that promised a gain, this state lies 12.7 meV per Ce below parallel spins. This order promised next to none, so its structure is the one to which the parallel start relaxed. The list leaves out the state without moments, which lies at +59.", "Band gap (rVV10): none, so it is a metal. The density of states at the Fermi level, averaged over about 0.1 eV, is 1.80 per eV per atom."]}, "run_times": {"this_calculation": ["VASP, rVV10 single point, 7 runs: from 25 s (4 atoms, 256 k-points, light settings) to 6.2 min (8 atoms, 512 k-points, spin-polarised) on 16 vCPUs, summing to 13 min.", "VASP, rVV10 single point (16 atoms, 64 k-points, spin-polarised, light settings): 3.2 min on 32 vCPUs (AMD EPYC).", "The learned potential PET-OMat, finite-difference Hessian to precondition DFT's relaxation, 3 runs (4 atoms): 8 to 10 s each on 4 vCPUs (AMD EPYC), summing to 28 s.", "VASP, rVV10 relaxation, 3 runs (4 atoms, spin-polarised, 3 steps): from 3.6 min (1,024 k-points) to 3.7 min (256 k-points) on 16 vCPUs, summing to 11 min.", "VASP, rVV10 single point with band energies (8 atoms, 512 k-points, bands at 78 k-points, spin-polarised): 10 min on 16 vCPUs (AMD EPYC).", "Together these used 11 vCPU-hours."]}}